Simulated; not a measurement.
{"formula": "Ba3Zr2VO9", "space_group": "C2/m", "property": "lattice thermal conductivity", "of": {"temperature_K": 600}, "method": {"name": "the phonons' Boltzmann equation with three-phonon, four-phonon and isotope scattering but none by spins, and wave-like tunnelling between branches, on forces from r²SCAN+U", "program": "The DFT code, phono3py 4.13 and FourPhonon 1.3, with our own scripts for the force constants", "known_error": "In our test of r²SCAN near 300 K on 7 crystals with such strongly damped phonons, it was typically a factor of 1.4 from the measured value, and mostly too low. None of those was a metal or a magnet, or held hydrogen."}, "notes": ["The crystal is taken as perfectly ordered, and any mixing of its elements on one kind of site, as in a solid solution, would usually lower the conductivity, and greatly if their masses differ widely.", "The conductivity is a mean over directions, for the perfect lattice as it is at 0 K, whether or not that survives to this temperature.", "The force constants were fitted to the forces in 48 randomly displaced supercells, with Born charges found by perturbation theory with PBEsol+U, on the crystal as relaxed in that, with a U of 2.4 eV on V.", "The strongest bonds set the cubic forces' share, which says little of a loosely held atom.", "The carriers' medians are weighted by the heat that each mode carries, and that of the free path needn't be the product of the other two. These medians follow whichever modes still carry the heat, so more scattering can raise them.", "Branches are counted from the lowest at each wavevector.", "The phonons' mesh has 490 wavevectors, and a listed mode's share of the heat is that of all its equivalent wavevectors together. The modes nearest Γ also stand for the longer waves that the mesh misses, so their shares, and those of the lowest frequencies, depend on the mesh.", "Tunnelling between branches is in the conductivity, and is left out of the shares of the heat and of the medians.", "An element's sites are numbered in the order in which the structure lists them.", "The heat capacity and the diffusivity too are the vibrations' alone.", "Wavevectors q are in the reciprocal axes of the conventional cell.", "The remaining notes are on the crystal's structure and ground state.", "r²SCAN+U can choose the wrong magnetic order, or give one to a crystal that really has none.", "A U can give moments to a compound with one d electron that really has none, as it does the metal SrVO₃, and VO₂, whose ions really pair.", "With a U, an order of the d orbitals can distort a crystal far more than it really does."], "caution": "Some of these results are doubtful; see the notes after them.", "values": {"conductivity_W_per_m_K": 2.8, "conductivity_by_axis_W_per_m_K": {"a": 3.0, "b": 2.7, "c": 2.8}, "principal_conductivities_W_per_m_K": [2.7, 2.7, 3.0], "isotopically_pure_conductivity_W_per_m_K": 2.8, "conductivity_in_100_nm_grains_W_per_m_K": 2.5, "conductivity_by_axis_within_one_100_nm_grain_W_per_m_K": {"a": 2.7, "b": 2.4, "c": 2.5}, "frequency_below_which_heat_is_carried_in_100_nm_grains_cm-1": {"50%": 108, "90%": 292}, "percent_of_heat_by_the_lowest_three_branches_in_100_nm_grains": 45, "lattice_thermal_diffusivity_mm2_per_s": 1.0, "isochoric_heat_capacity_MJ_per_m3_K": 2.81, "heat_carriers": {"median_free_path_nm": 4.2, "median_speed_km_per_s": 2.9, "median_lifetime_ps": 2.1, "percent_of_heat_capacity_that_carries_half_the_heat": 1.6}, "frequency_below_which_heat_is_carried_cm-1": {"50%": 79, "90%": 275}, "percent_of_heat_by_frequency_cm-1": {"0 to 50": 27, "50 to 100": 29, "100 to 150": 8, "150 to 200": 17, "200 to 250": 8, "250 to 300": 5, "300 to 350": 4, "over 350": 4}, "percent_of_heat_by_branch": {"1": 16, "2": 18, "3": 19, "4": 2, "5": 1, "6": 1, "7 to 45": 44}, "modes_that_carry_the_most_heat": [{"branch": 3, "at": "q = (0, 0, 1/7)", "equivalent_wavevectors": 2, "frequency_cm-1": 44, "speed_km_per_s": 6.3, "lifetime_ps": 14, "percent_of_heat": 3.8}, {"branch": 3, "at": "q = (1/5, 0, 0)", "equivalent_wavevectors": 2, "frequency_cm-1": 45, "speed_km_per_s": 6.5, "lifetime_ps": 11, "percent_of_heat": 3.3}, {"branch": 3, "at": "q = (0, 1/7, 0)", "equivalent_wavevectors": 2, "frequency_cm-1": 54, "speed_km_per_s": 6.1, "lifetime_ps": 7.2, "percent_of_heat": 2.4}, {"branch": 3, "at": "q = (1/5, 1/7, 0)", "equivalent_wavevectors": 4, "frequency_cm-1": 68, "speed_km_per_s": 5.6, "lifetime_ps": 5.3, "percent_of_heat": 2.3}, {"branch": 2, "at": "q = (1/5, 1/7, −1/7)", "equivalent_wavevectors": 4, "frequency_cm-1": 46, "speed_km_per_s": 3.3, "lifetime_ps": 14, "percent_of_heat": 1.8}, {"branch": 3, "at": "q = (0, 1/7, 1/7)", "equivalent_wavevectors": 4, "frequency_cm-1": 67, "speed_km_per_s": 5.5, "lifetime_ps": 4.2, "percent_of_heat": 1.8}, {"branch": 1, "at": "q = (0, 1/7, 0)", "equivalent_wavevectors": 2, "frequency_cm-1": 30, "speed_km_per_s": 3.5, "lifetime_ps": 16, "percent_of_heat": 1.7}, {"branch": 2, "at": "q = (0, 1/7, 1/7)", "equivalent_wavevectors": 4, "frequency_cm-1": 40, "speed_km_per_s": 3.4, "lifetime_ps": 10, "percent_of_heat": 1.7}], "heat_capacity_weighted_anharmonic_linewidth_percent_of_frequency": 6.0, "cubic_forces_at_classical_thermal_displacements_percent_of_harmonic": 20, "four_phonon_percent_of_heat_carrying_phonons_scattering": 13, "tunnelling_percent_of_conductivity": 31}, "structure": {"cell": {"a": 10.038, "b": 5.851, "c": 7.137, "beta": 90.82}, "sites": [["Ba", "2a", 0, 0, 0], ["Ba", "4i", 0.334, 0, 0.3362], ["Zr", "4i", 0.3341, 0, 0.826], ["V", "2c", 0, 0, 0.5], ["O", "2b", 0, 0.5, 0], ["O", "4e", 0.25, 0.25, 0], ["O", "4i", 0.1522, 0, 0.6569], ["O", "8j", 0.0844, 0.2442, 0.3409]], "relaxed_in": "r²SCAN+U (U = 1 eV on V)", "starting_structure": "a calculated one from the Alexandria database"}, "ground_state": {"method": "r²SCAN+U", "program": "dft", "energy_above_hull_meV_per_atom": 28, "magnetic_order": "antiferromagnetic"}, "notes_on_the_results": {"notes": ["The direction of the lowest principal value lies along b.", "The forces are those of the antiferromagnetic state that was calculated, at 0 K. Its spins or orbitals then have less symmetry than the crystal, so the fit averages the force constants over their domains, and misses the harmonic forces by 2.4%. Heat that the spins carry is left out, and so is their scattering of phonons. That scattering would lower the lattice's part, above all where the spins are disordered. In our test at 300 K, MnF₂, MnO and MnTe, and NiO and Fe₂O₃ with a U, came out at 0.7 to 1.4 times their measured conductivities, but Cr₂O₃ at 3.4 times.", "The conductivity would be 12% higher without four-phonon scattering, and unchanged in the relaxation-time approximation.", "Our own correction for the longest sound waves, which phono3py's mesh samples poorly, gives 9% of the conductivity.", "The grains' walls are taken to scatter every phonon. The conductivity in grains includes 0.86 W/(m K) of tunnelling, which was calculated again with the walls' scattering added to the modes' widths. The values by axis within one grain include tunnelling.", "Tunnelling isn't calculated again for the mean values without four-phonon scattering and with one isotope of each element, but is held at 0.86 W/(m K).", "By the fitted force constants, the lowest optical mode at Γ is 92 cm⁻¹, moving the atoms mostly along c, with 93% of its kinetic energy on Ba (74% on Ba1 and 18% on Ba2); and the lowest mode of the waves that double the cell, at q = (0, 0, 1/2), is 71 cm⁻¹, moving the atoms mostly along a, with 74% of its kinetic energy on Ba (43% on Ba1 and 32% on Ba2) and 20% on Zr. A mode can be low because its atoms are heavy, so these shares needn't show which atom is held most loosely.", "At 600 K its phonons are strongly damped. Heat then also shifts their frequencies, which is left out, and can change the value by a third or more.", "A separate calculation of its harmonic spectrum, by frozen waves, found no imaginary mode at its own wavevectors.", "The remaining notes are on the crystal's structure and ground state.", "The crystal's relaxation began in space group P-3m1 with 15 atoms in the primitive cell, and didn't keep that symmetry.", "The lowest calculated mixture of competing phases rests on the fitted energy of V, with which that metal's compounds are usually off by 0.1 eV for each of its atoms, and seldom by over 0.3. Alloys and other metal-rich compounds of V are left out in r²SCAN+U, and one of them might lower the mixture."]}, "run_times": {"this_property": ["Drawing of randomly displaced supercells: 2 s on 4 vCPUs (Intel Xeon).", "r²SCAN+U single point, 52 runs (spin-polarised): from 39 s (90 atoms, 6 k-points) to 15 min (150 atoms, 2×2×2 k-mesh) on 16 vCPUs, summing to 2.3 h.", "PBEsol+U single point, 2 runs (30 atoms, 24 k-points, spin-polarised): 14 to 15 s each on 16 vCPUs (AMD EPYC).", "PBEsol+U search for the lowest filling of the orbitals (30 atoms, 8 k-points, spin-polarised, light settings): 1.8 min on 4 vCPUs (AMD EPYC).", "PBEsol+U relaxation, 2 runs (30 atoms, spin-polarised): 45 s (96 k-points, 2 steps) and 52 s (24 k-points, 11 steps) on 16 vCPUs (AMD EPYC).", "PBEsol+U single point with band energies, 4 runs (30 atoms, 96 k-points, spin-polarised): from 46 s (bands at 46 k-points) to 88 s (bands at 107 k-points) on 16 vCPUs (AMD EPYC), summing to 3.9 min.", "PBEsol+U DFPT permittivity and Born charges with their ground state (30 atoms, 60 k-points, further k-points of its own for the field's response, spin-polarised): 4.3 min on 16 vCPUs (AMD EPYC).", "phono3py and FourPhonon, phonon Boltzmann transport with three-phonon scattering and randomly sampled four-phonon processes, after a fit of force constants to given forces (15 atoms, 490 three-phonon q-points): 5.8 min on 16 vCPUs (AMD EPYC).", "Together these used 42 vCPU-hours."]}}